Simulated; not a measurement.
{"material": "amorphous SiO₂/largely crystalline HfO₂ with an oxide layer of 50% Mg and 50% Sr", "family": "dipole layers between amorphous silica and largely crystalline hafnia", "design": {"dopant": "Mg", "codopant": "Sr", "share": 50}, "added_cations_1e14_per_cm2": {"Mg": 3.63, "Sr": 3.63}, "method": "Learned potentials made this structure. NEP89 quenched the two films, and PET-MAD relaxed them, and then, with every mass set to 25 u, melted the middle of the stack at 5000 K, held it at 3200 K for 4.5 ps, cooled it to 1400 K in 9 ps and then to 100 K, and relaxed it. r²SCAN at 500 eV (PAW, Γ point, dipole correction) then relaxed it for up to 12 steps, towards 0.12 eV/Å. Atoms tagged 0 stayed where the potentials put them, and those tagged 2 moved as one body. The undoped stacks' and crystalline oxides' values were calculated beforehand in the DFT code, with the same PAW files. A threshold shift is the vacuum step of a blank, which is the same stack with a layer of HfO₂, less this stack's.", "check_against_measurements": "This method missed its check: for six elements, differences between mean shifts were 0.32 V off, where 0.25 was allowed and predicting no change gives 0.44. That supports a large change's direction, and not its size. The other quantities are unchecked. Measured with Sr alone, in other stacks: the most negative of five caps of unknown dose (Kirsch et al., Applied Physics Letters, 2008), whose shifts were 0.25 to 0.6 V in size (Sivasubramani et al., VLSI Symposium 2007).", "limits": "There is no silicon channel, gate metal or fixed charge, and the layer was put at the interface by hand. The potentials have no explicit long-range electrostatics. PET-MAD's energies favour large dipoles more than r²SCAN's do, so it probably exaggerates differences between layers. The slab's free faces can set its gap. The melt's height is fixed by an assumed volume for each oxide, which the added thickness mostly repeats.", "note": "This is one small glass. Its step scatters from glass to glass by 0.6 to 1.2 V, depending on the layer, so only the mean of many is a prediction. A state's shares are as the DFT code divides it among the atoms, and another division would give other shares.", "zero_of_the_shifts": "The blank only adds HfO₂ to HfO₂, which should shift nothing, yet its vacuum step lies 0.26 ± 0.05 V from that of the stack with no layer, for an unknown cause. So the zero of these shifts is unsure by about that much, and those from the blank were mostly more negative than the measured ones.", "threshold_shift_of_all_cells_V": {"mean": -0.717, "standard_error": 0.08, "cells": 128, "mean_from_the_stack_with_no_layer": -0.452}, "r2SCAN": {"vacuum_step_hafnia_less_silica_eV": -1.722, "slab_gap_eV": 4.08, "highest_filled_state_shares": {"Si": 0.04, "O": 0.95, "Hf": 0.0, "Mg": 0.0, "Sr": 0.0}, "lowest_empty_state_shares": {"Si": 0.0, "O": 0.4, "Hf": 0.6, "Mg": 0.0, "Sr": 0.0}, "threshold_shift_V": -0.131, "largest_force_left_eV_per_angstrom": 0.113, "dopants": {"Mg": {"effective_coordination_number": 3.94, "oxygen_bond_angstrom": 1.963, "share_of_its_oxygens_on_Si": 0.64, "share_of_its_oxygens_on_Hf": 0.36}, "Sr": {"effective_coordination_number": 5.6, "oxygen_bond_angstrom": 2.565, "share_of_its_oxygens_on_Si": 0.64, "share_of_its_oxygens_on_Hf": 0.45}}, "Si_O_Si_bridges": 43, "oxygens_on_one_Si": 11, "O_O_bonds": 0}, "structure_from_the_learned_potentials": {"cell_angstrom": [10.5, 10.5, 28.0], "elements": "Si Si Si O O O O O Si O O O O O O O O O Si O Si O O O Si O O O O O Si O Si O O Si Si O Si Si Si O O O Si O O O Si O O Si O Si Si O O O O O O O O Si O O O Si Si O Si Si Hf O O Hf Hf O Hf O O O O O O Hf O Hf O Hf Hf O O Hf Hf O O O O Hf O O Hf O O O O Hf Hf Hf O Hf O O O O O Hf O O O O O Hf O Hf Hf O Hf O O O Hf O Hf O O O O O Hf O O O O O O Mg O O Mg O Sr O Sr O Sr Mg Sr Mg", "tags": "1010001100100101101101001010101101011000111101100110110100011001010110001221222122211212222212121222111211211122111121211121212211112222212111211111111111111111", "positions_angstrom": [[2.454, 8.143, 14.159], [5.356, 6.507, 5.724], [5.335, 2.024, 9.019], [4.18, 5.397, 5.564], [1.628, 4.806, 5.492], [1.114, 8.47, 7.659], [4.608, 3.309, 9.526], [5.066, 3.108, 12.147], [8.049, 5.33, 5.936], [6.78, 2.412, 8.389], [9.009, 1.603, 12.682], [6.089, 2.103, 5.872], [2.906, 4.525, 7.788], [3.373, 0.812, 12.036], [0.042, 10.028, 5.86], [7.779, 2.806, 10.825], [6.254, 4.913, 10.887], [6.75, 5.894, 5.131], [2.952, 5.629, 9.035], [5.558, 8.744, 12.233], [1.043, 8.726, 6.066], [5.663, 8.181, 9.499], [2.514, 9.02, 5.507], [9.442, 9.755, 8.192], [0.491, 1.798, 9.377], [4.476, 9.098, 7.411], [1.773, 7.749, 12.721], [7.927, 3.803, 6.445], [1.017, 10.124, 12.387], [8.487, 1.21, 6.642], [7.818, 4.413, 10.859], [1.706, 0.967, 10.091], [0.017, 8.71, 8.816], [0.522, 4.607, 12.256], [3.513, 2.834, 5.851], [1.787, 0.921, 11.705], [8.479, 1.347, 11.179], [0.571, 7.324, 5.406], [4.574, 1.642, 6.224], [4.758, 7.742, 8.245], [4.811, 1.54, 11.954], [9.655, 1.248, 10.064], [5.292, 1.069, 10.388], [5.538, 0.699, 13.158], [0.358, 5.767, 5.845], [0.762, 3.304, 9.869], [0.808, 8.862, 10.226], [5.62, 6.753, 7.307], [9.351, 6.058, 8.371], [1.585, 5.632, 9.932], [8.658, 5.079, 9.539], [4.083, 9.208, 5.83], [4.159, 5.629, 10.11], [1.462, 4.343, 10.969], [9.804, 0.37, 7.064], [9.563, 7.434, 9.161], [4.896, 7.964, 5.105], [0.142, 5.61, 7.466], [4.504, 1.344, 7.829], [7.633, 10.492, 11.082], [2.981, 3.977, 11.426], [0.369, 1.413, 7.768], [4.37, 0.25, 5.406], [4.628, 4.246, 10.857], [9.456, 5.36, 5.11], [8.39, 5.173, 12.173], [3.315, 7.041, 8.411], [0.64, 8.622, 11.836], [5.168, 9.582, 13.523], [8.207, 6.273, 7.257], [3.06, 4.377, 6.164], [7.349, 2.369, 6.853], [3.091, 7.484, 16.967], [9.996, 5.185, 22.838], [6.5, 7.992, 22.894], [8.326, 10.267, 18.731], [1.25, 9.143, 22.463], [9.998, 10.435, 22.84], [8.247, 3.892, 22.467], [6.581, 1.025, 19.226], [1.248, 7.673, 21.072], [1.246, 5.149, 20.88], [2.997, 5.185, 22.834], [9.998, 1.135, 19.182], [8.227, 1.054, 17.09], [2.998, 1.309, 21.364], [2.758, 9.082, 18.324], [8.25, 9.142, 22.467], [6.495, 2.742, 22.895], [6.497, 1.306, 21.369], [1.248, 3.893, 22.462], [8.246, 2.422, 21.081], [6.761, 9.155, 18.227], [2.999, 6.559, 21.364], [8.125, 5.296, 18.754], [4.756, 10.398, 20.882], [6.464, 6.407, 19.27], [2.999, 7.995, 22.89], [4.753, 5.149, 20.882], [4.748, 3.893, 22.465], [8.565, 8.824, 15.819], [0.974, 3.54, 17.784], [1.196, 10.215, 18.772], [8.249, 7.672, 21.078], [6.426, 6.463, 15.214], [10.127, 2.303, 15.211], [8.247, 5.146, 20.884], [9.995, 7.501, 16.25], [6.668, 8.081, 16.254], [2.864, 2.392, 17.612], [4.751, 7.673, 21.076], [9.996, 1.307, 21.367], [3.009, 0.984, 19.226], [10.002, 5.947, 19.27], [1.194, 6.598, 17.233], [4.844, 1.312, 17.346], [8.247, 10.397, 20.884], [6.668, 2.438, 17.406], [6.497, 5.183, 22.841], [1.3, 0.984, 17.163], [1.36, 8.595, 15.331], [8.641, 3.641, 17.699], [1.246, 10.398, 20.88], [10.035, 2.254, 17.155], [10.001, 7.994, 22.89], [4.837, 10.179, 18.531], [4.752, 9.143, 22.465], [1.246, 2.422, 21.073], [1.366, 5.254, 18.754], [3.01, 6.479, 19.216], [3.565, 9.395, 13.995], [9.641, 6.138, 14.885], [6.499, 6.556, 21.368], [4.749, 2.424, 21.075], [9.997, 6.558, 21.366], [6.498, 10.433, 22.843], [2.999, 10.436, 22.833], [6.288, 3.944, 18.63], [2.996, 2.745, 22.888], [10.04, 9.133, 18.248], [4.768, 5.264, 18.819], [4.743, 8.711, 16.967], [9.998, 2.744, 22.892], [8.325, 6.523, 17.158], [9.751, 7.918, 12.194], [4.309, 5.909, 17.022], [3.224, 3.936, 18.81], [7.884, 5.206, 15.514], [6.7, 3.479, 15.744], [3.229, 6.947, 14.907], [10.262, 2.968, 13.263], [6.162, 9.388, 14.782], [7.381, 7.34, 11.22], [1.322, 2.079, 12.672], [4.581, 4.719, 14.844], [3.171, 2.837, 15.768], [1.978, 0.937, 14.731], [9.954, 6.087, 12.921], [8.087, 0.471, 14.511], [5.938, 9.734, 10.556]]}, "structure_after_r2SCAN": {"cell_angstrom": [10.5, 10.5, 28.0], "elements": "Si Si Si O O O O O Si O O O O O O O O O Si O Si O O O Si O O O O O Si O Si O O Si Si O Si Si Si O O O Si O O O Si O O Si O Si Si O O O O O O O O Si O O O Si Si O Si Si Hf O O Hf Hf O Hf O O O O O O Hf O Hf O Hf Hf O O Hf Hf O O O O Hf O O Hf O O O O Hf Hf Hf O Hf O O O O O Hf O O O O O Hf O Hf Hf O Hf O O O Hf O Hf O O O O O Hf O O O O O O Mg O O Mg O Sr O Sr O Sr Mg Sr Mg", "tags": "1010001100100101101101001010101101011000111101100110110100011001010110001221222122211212222212121222111211211122111121211121212211112222212111211111111111111111", "positions_angstrom": [[2.781, 7.935, 13.97], [5.356, 6.507, 5.724], [5.368, 1.95, 9.02], [4.18, 5.397, 5.564], [1.628, 4.806, 5.492], [1.114, 8.47, 7.659], [4.516, 3.103, 9.64], [5.175, 2.943, 12.116], [8.049, 5.33, 5.936], [6.78, 2.412, 8.389], [9.203, 1.683, 12.681], [6.089, 2.103, 5.872], [2.906, 4.525, 7.788], [3.582, 0.589, 11.85], [0.042, 10.028, 5.86], [7.892, 2.72, 10.75], [6.344, 4.772, 10.952], [6.75, 5.894, 5.131], [3.047, 5.604, 9.01], [5.78, 8.676, 12.108], [1.043, 8.726, 6.066], [5.72, 8.151, 9.467], [2.514, 9.02, 5.507], [9.442, 9.755, 8.192], [0.692, 1.758, 9.329], [4.476, 9.098, 7.411], [2.141, 7.704, 12.464], [7.927, 3.803, 6.445], [1.192, 10.092, 12.298], [8.487, 1.21, 6.642], [7.934, 4.314, 10.844], [1.892, 0.784, 9.873], [0.017, 8.71, 8.816], [0.66, 4.485, 12.175], [3.513, 2.834, 5.851], [2.014, 0.79, 11.478], [8.686, 1.357, 11.203], [0.571, 7.324, 5.406], [4.574, 1.642, 6.224], [4.758, 7.742, 8.245], [5.004, 1.373, 11.889], [9.894, 1.278, 10.128], [5.556, 0.958, 10.338], [5.678, 0.581, 13.132], [0.358, 5.767, 5.845], [1.152, 3.221, 9.809], [0.871, 8.797, 10.185], [5.62, 6.753, 7.307], [9.351, 6.058, 8.371], [1.748, 5.595, 9.989], [8.696, 5.035, 9.519], [4.083, 9.208, 5.83], [4.37, 5.493, 9.92], [1.695, 4.272, 10.982], [9.804, 0.37, 7.064], [9.561, 7.428, 9.174], [4.896, 7.964, 5.105], [0.142, 5.61, 7.466], [4.504, 1.344, 7.829], [7.933, 10.434, 11.194], [3.21, 4.181, 11.612], [0.369, 1.413, 7.768], [4.37, 0.25, 5.406], [4.728, 4.171, 10.849], [9.456, 5.36, 5.11], [8.527, 5.082, 12.134], [3.315, 7.041, 8.411], [0.881, 8.553, 11.788], [5.5, 9.455, 13.461], [8.207, 6.273, 7.257], [3.06, 4.377, 6.164], [7.349, 2.369, 6.853], [3.74, 7.073, 16.749], [10.604, 4.752, 22.397], [7.107, 7.559, 22.452], [8.877, 9.831, 18.249], [1.858, 8.71, 22.022], [10.606, 10.002, 22.398], [8.855, 3.459, 22.026], [7.178, 0.603, 18.785], [1.856, 7.24, 20.631], [1.854, 4.716, 20.439], [3.605, 4.752, 22.393], [10.584, 0.681, 18.751], [8.81, 0.623, 16.633], [3.606, 0.876, 20.923], [3.32, 8.631, 18.04], [8.858, 8.709, 22.026], [7.103, 2.309, 22.453], [7.105, 0.873, 20.928], [1.855, 3.46, 22.021], [8.853, 1.988, 20.64], [7.301, 8.707, 17.917], [3.607, 6.126, 20.923], [8.694, 4.845, 18.313], [5.364, 9.965, 20.44], [7.056, 5.958, 18.872], [3.607, 7.562, 22.448], [5.361, 4.716, 20.441], [5.356, 3.46, 22.023], [9.042, 8.421, 15.618], [1.545, 3.113, 17.436], [1.784, 9.792, 18.345], [8.856, 7.239, 20.637], [6.95, 6.289, 14.562], [10.815, 1.89, 14.913], [8.855, 4.713, 20.443], [10.532, 7.138, 16.019], [7.143, 7.693, 15.9], [3.476, 2.0, 17.218], [5.358, 7.24, 20.635], [10.604, 0.874, 20.926], [3.631, 0.572, 18.813], [10.576, 5.547, 18.8], [1.809, 6.198, 16.838], [5.43, 0.979, 16.932], [8.855, 9.964, 20.443], [7.282, 2.066, 16.865], [7.105, 4.75, 22.4], [1.939, 0.575, 16.771], [1.55, 8.329, 14.99], [9.213, 3.178, 17.291], [1.854, 9.965, 20.439], [10.618, 1.812, 16.82], [10.609, 7.562, 22.449], [5.45, 9.854, 18.154], [5.36, 8.71, 22.024], [1.854, 1.989, 20.632], [1.943, 4.836, 18.321], [3.638, 6.052, 18.756], [3.91, 9.193, 13.951], [10.142, 5.782, 14.651], [7.107, 6.124, 20.927], [5.356, 1.99, 20.634], [10.605, 6.125, 20.925], [7.106, 10.0, 22.402], [3.607, 10.002, 22.392], [6.891, 3.474, 18.218], [3.604, 2.312, 22.447], [10.636, 8.672, 17.856], [5.412, 4.804, 18.385], [5.276, 8.419, 16.609], [10.606, 2.312, 22.45], [8.691, 6.09, 16.761], [9.996, 7.941, 12.326], [5.139, 5.652, 16.621], [3.816, 3.553, 18.379], [8.304, 4.964, 15.009], [7.182, 3.295, 15.37], [3.578, 6.717, 14.658], [10.635, 2.844, 13.195], [6.679, 9.19, 14.538], [7.283, 7.094, 11.262], [1.631, 2.063, 12.316], [5.052, 4.431, 14.39], [3.734, 2.596, 15.415], [2.498, 0.814, 14.355], [10.153, 5.996, 12.741], [8.98, -0.395, 13.844], [6.271, 9.672, 10.468]]}, "run_times": ["melt and quench of 2 cells with the learned potential PET-MAD, 64 runs (160 atoms): 1,977 to 6,755 s each on 4 vCPUs (AMD EPYC, Intel Xeon).", "r²SCAN relaxation, 128 runs (160 atoms): 87 to 1,146 s each on 16 vCPUs (AMD EPYC, Intel Xeon).", "HSE06 single point, 4 runs (160 atoms): 406 to 487 s each on 16 vCPUs (AMD EPYC)."]}